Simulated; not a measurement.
{"formula": "Cu2TiSe3", "space_group": "C2/m", "property": "point defect", "of": {"defect": "N on Se's site", "site": ["Se", "4i", 0.0901, 0, 0.8431]}, "method": {"name": "r²SCAN supercell at one k-point, searched from several starting structures in PBEsol, corrected for its size, and set against HSE06's band edges", "program": "VASP 6.6.1, with our DFT code for the band edges and the permittivity, and pydefect 0.10.1 for the correction", "known_error": "Twenty-four acceptors' levels were 0.26 eV from measured ones on average, and mostly too deep; formation energies were 0.5 eV off for Schottky and Frenkel pairs, nearly all in halides, and a like calculation of neutral oxygen vacancies was 0.8 eV off."}, "notes": ["N₂ is taken as no richer than at 1000 K and 1 bar, and all else is at 0 K.", "Only the nearest neighbours are listed, so longer bonds may be left out.", "The remaining notes are on the crystal's structure and ground state.", "r²SCAN puts Cu's and Ag's filled d levels too high, so such a compound's gap is typically 0.6 to 1.1 eV too narrow, and can close."], "structure": {"cell": {"a": 18.724, "b": 3.758, "c": 6.691, "beta": 95.09}, "sites": [["Cu", "4i", 0.0418, 0, 0.1635], ["Cu", "4i", 0.2898, 0, 0.5626], ["Ti", "4i", 0.3532, 0, 0.9427], ["Se", "4i", 0.0901, 0, 0.8431], ["Se", "4i", 0.2448, 0, 0.2107], ["Se", "4i", 0.4172, 0, 0.6409]], "relaxed_in": "r²SCAN", "starting_structure": "a calculated one, made by putting other elements into a structure from the Materials Project or the Crystallography Open Database and relaxing it with the learned potential PET-OMat"}, "values": {"host_band_gap_eV": 0.84, "stable_charges": [0, -1], "transition_levels": [{"charges": "0/-1", "above_valence_band_eV": 0.03, "below_conduction_band_eV": 0.81, "kind": "shallow acceptor"}], "formation_energy_with_fermi_level_at_valence_band_top_eV": {"0": 2.08, "-1": 2.1}, "formation_energy_with_fermi_level_in_mid_gap_eV": 1.69, "growth_for_these_energies": {"favours_the_defect": "most", "chemical_potentials_from_elements_at_0_K_eV": {"N": -1.03, "Se": -0.53}, "in_equilibrium_with": ["N₂ gas at 1000 K and 1 bar", "solid Cu₄TiSe₄ (structure by analogy)", "solid TiN from the Materials Project"]}}, "ground_state": {"method": "r²SCAN", "program": "our DFT code", "energy_above_hull_meV_per_atom": 0, "magnetic_order": "none"}, "notes_on_the_results": {"notes": ["Charges from +1 to −1 were calculated, in a supercell of 48 atoms whose images lie 10.1 Å apart. There, at one mean-value k-point, away from Γ, VASP relaxed eleven defect structures with PBEsol, and then, with r²SCAN, the best at each charge that the defect held. A relaxation stops, often at its first step in the second functional, once it is predicted to gain under 4 meV more in the first or 8 meV in the second, and that gain is counted. One that runs out of steps may have up to 50 meV left. The size correction (after Kumagai and Oba) uses a static permittivity of 12 to 31 by axis, from our DFT code's perturbation theory with r²SCAN. That functional gives this crystal a direct gap of only 0.47 eV, so the permittivity is a rough one, from a coarse k-mesh that avoids the points of high symmetry. Of three sites it is on the one that is lowest at a charge of −1, by 0.36 and 1.12 eV in PBEsol. Its other charges were started only there, and on another site its levels may differ.", "Aligned by the mean electrostatic potential, HSE06's valence-band top lies 0.35 eV below r²SCAN's, and its conduction-band bottom 0.16 eV above r²SCAN's, whose gap is 0.33 eV with the supercell's settings. Unless it is said below, a deep level stays put while those edges move, so its depth changes by that edge's shift.", "The level (0/−1) is shallow: no deeper state of its hole was found by a search that began in PBEsol, and a hydrogen-like model with a calculated band mass of 0.59 free-electron masses binds it by roughly 0.026 eV.", "At a charge of −1, it has 2 Ti at 1.89 Å and 2 Cu at 2.03 to 2.29 Å, where Se had 2 Cu at 2.40 to 2.47 Å and 2 Ti at 2.54 Å, and lies 0.7 Å off the site."]}, "run_times": {"this_property": ["Our DFT code, r²SCAN single point (12 atoms, 36 k-points): 9 s on 4 vCPUs (Intel Xeon).", "Our DFT code, HSE06 single point with band energies (12 atoms, 80 k-points, bands at 4 k-points): 4.3 min on 16 vCPUs (AMD EPYC).", "Our DFT code, HSE06 single point (12 atoms, 80 k-points): 3.1 min on 16 vCPUs (AMD EPYC).", "Our DFT code, r²SCAN single point with band energies (12 atoms, 135 k-points, bands at 4 k-points): 23 s on 4 vCPUs (Intel Xeon).", "Our DFT code, r²SCAN DFPT permittivity and Born charges with their ground state (12 atoms, 36 k-points): 3.6 min on 16 vCPUs (AMD EPYC).", "Our DFT code, r²SCAN DFPT Γ-point phonons with their ground state (12 atoms, 36 k-points): 16 min on 16 vCPUs (AMD EPYC).", "pydefect, finite-size charge corrections, 10 runs: 2 to 3 s each on 4 vCPUs (AMD EPYC), summing to 26 s.", "Its runs, timed or not, include those on the perfect crystal, and any on an element, but not those behind its hull of competing phases."]}}